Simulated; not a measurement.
{"formula": "Cu2ZnSnS4", "space_group": "I-4", "property": "core-level binding energy in X-ray photoemission", "of": {"line": "S 2p3/2"}, "method": {"name": "HSE06 without the valence electrons' spin–orbit coupling, with a core electron taken out of one atom in a supercell of 64 atoms, and the valence electrons relaxed (ΔSCF)", "program": "dft", "known_error": "In our tests without moments, this calculation in HSE06 missed 25 measured lines of B to Ti by 0.45 eV on average, mostly on the low side."}, "notes": ["The hole leaves the supercell charged. The DFT code adds 0.21 eV for its periodic images, with the electrons' permittivity of 9.2 to 9.3 that it gives in r²SCAN.", "Counted from the valence band's top, an energy tells as much of that top as of the atom's charge, and a spectrum that is counted from the Fermi level would lie higher.", "The energies are the calculation's own, with no measured line to set their scale. In the supercell, the DFT code's search for a lower state of the electrons was off. Satellites, vibrations and surfaces are left out.", "The remaining notes are on the crystal's structure and ground state.", "r²SCAN puts Cu's and Ag's filled d levels too high, so such a compound's gap is typically 0.6 to 1.1 eV too narrow, and can close."], "values": {"binding_energy_from_the_valence_band_top_eV": 161.33, "counted_from": "the valence band's top"}, "structure": {"cell": {"a": 5.414, "c": 10.823}, "sites": [["Cu", "2a", 0, 0, 0], ["Cu", "2c", 0, 0.5, 0.25], ["Zn", "2b", 0, 0, 0.5], ["Sn", "2d", 0, 0.5, 0.75], ["S", "8g", 0.2422, 0.2642, 0.3791]], "relaxed_in": "r²SCAN", "starting_structure": "a measured one from the Crystallography Open Database"}, "ground_state": {"method": "r²SCAN", "program": "dft", "energy_above_hull_meV_per_atom": 2, "magnetic_order": "none"}, "notes_on_the_results": {"notes": ["The same calculation in plain r²SCAN gives 163.98 eV. Part of that difference is the core's own, and alike in all of the element's crystals."]}, "run_times": {"this_property": ["HSE06 single point (8 atoms, 72 k-points): 15 s on 16 vCPUs (AMD EPYC).", "r²SCAN DFPT permittivity and Born charges with their ground state (8 atoms, 200 k-points, further k-points of its own for the field's response): 37 s on 16 vCPUs (AMD EPYC).", "pydefect, image-charge correction: 2 s on 4 vCPUs (AMD EPYC).", "HSE06 ΔSCF core-level binding energy from a ground state and a spin-polarised core-hole run (64 atoms, 9 k-points): 1.9 h on 32 vCPUs (Intel Xeon).", "r²SCAN single point (8 atoms, 72 k-points): 5 s on 4 vCPUs (AMD EPYC).", "r²SCAN ΔSCF core-level binding energy from a ground state and a spin-polarised core-hole run (64 atoms, 9 k-points): 3.0 min on 16 vCPUs (AMD EPYC).", "Together these used 61 vCPU-hours."]}}